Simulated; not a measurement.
{"formula": "WTe2", "space_group": "Pmn2_1", "property": "a calculation that gave no result", "of": "the optical frequencies, with the atoms that move in each", "method": {"name": "lattice dynamics at Γ, starting from the crystal as relaxed in HSEsol", "program": "our DFT code", "in_general": "The harmonic frequencies at the zone centre of the primitive cell are calculated in the ground state's own method and magnetic order, for a metal or an insulator. They leave out the longitudinal shift, anharmonicity and the rest of the zone, so they can't show that a crystal is stable. Against 15 or more crystals' measurements, r²SCAN's and HSE06's highest frequency was typically 2 or 3% off, more if soft. Our DFT code gives the force constants, or VASP the forces on displaced atoms, from which our own scripts take them. The scripts impose the crystal's symmetry and the acoustic sum rule, and find the modes."}, "notes": ["Its times may leave out other runs that it had begun."], "structure": {"cell": {"a": 3.432, "b": 6.237, "c": 14.672}, "sites": [["W", "2a", 0, 0.0694, 0], ["W", "2a", 0, 0.5735, 0.4872], ["Te", "2a", 0, 0.1817, 0.3946], ["Te", "2a", 0, 0.3289, 0.8533], ["Te", "2a", 0, 0.6775, 0.0926], ["Te", "2a", 0, 0.8331, 0.6339]], "relaxed_in": "HSEsol", "starting_structure": "a calculated one from the Materials Project"}, "notes_on_the_results": {"notes": ["It was stopped before it finished."]}, "run_times": {"this_calculation": ["Our DFT code, HSEsol finite-difference Γ-point phonons with their ground state, unfinished (12 atoms, 320 k-points): 15 h on 32 vCPUs (Intel Xeon)."]}}